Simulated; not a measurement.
{"formula": "CdAl4Sb4S", "space_group": "R3m", "property": "point defect", "of": {"defect": "Li on Cd's site"}, "method": {"name": "HSE06 supercell at one k-point, with the atoms held where r²SCAN+rVV10 left them after a search in PBEsol, and corrected for its size", "program": "VASP 6.6.1, with our DFT code for the band gap and the permittivities, and pydefect 0.10.1 for the correction"}, "notes": ["Charges from +1 to −1 were calculated, in a supercell of 70 atoms whose images lie 11.4 Å apart. There, at one mean-value k-point, away from Γ, VASP relaxed eight defect structures with PBEsol, and then, with r²SCAN+rVV10, the best at each charge that the defect held. A relaxation stops, often at its first step in the second functional, once it is predicted to gain under 4 meV more in the first or 8 meV in the second, and that gain is counted. One that runs out of steps may have up to 50 meV left. The size correction (after Kumagai and Oba) uses a static permittivity of 11.3.", "Only the nearest neighbours are listed, so longer bonds may be left out.", "A shallow level's depth isn't the hybrid's own, since the model takes its mass and permittivity from the study in r²SCAN.", "The remaining notes are on the crystal's structure and ground state.", "Without spin–orbit coupling, a narrow gap in r²SCAN+rVV10 of a compound of Sb, Te, Hg or Tl can be too wide as well as too narrow.", "With spin–orbit coupling a gap in r²SCAN+rVV10 is usually too narrow, so it needn't be nearer the real one than the gap without."], "caution": "Some of these results are doubtful; see the notes after them.", "structure": {"cell": {"a": 4.325, "c": 52.529}, "sites": [["Cd", "3a", 0, 0, 0], ["Al", "3a", 0, 0, 0.1961], ["Al", "3a", 0, 0, 0.3936], ["Al", "3a", 0, 0, 0.5973], ["Al", "3a", 0, 0, 0.7948], ["Sb", "3a", 0, 0, 0.1452], ["Sb", "3a", 0, 0, 0.5465], ["Sb", "3a", 0, 0, 0.744], ["Sb", "3a", 0, 0, 0.9475], ["S", "3a", 0, 0, 0.3504]], "relaxed_in": "r²SCAN+rVV10", "starting_structure": "a calculated one, made by putting other elements into a structure from the Materials Project or the Crystallography Open Database and relaxing it with the learned potential PET-OMat"}, "values": {"host_band_gap_eV": 1.34, "stable_charges": [0, -1], "transition_levels": [{"charges": "0/-1", "above_valence_band_eV": 0.05, "below_conduction_band_eV": 1.29, "kind": "shallow acceptor"}]}, "ground_state": {"method": "r²SCAN+rVV10", "program": "our DFT code", "energy_above_hull_meV_per_atom": 16, "magnetic_order": "none"}, "notes_on_the_results": {"notes": ["VASP then ran HSE06 on two of the defect's structures and on the perfect cell, with the atoms held. Those are the states that were stable in r²SCAN or might become so, and the hybrid hasn't tested any other charge. The valence-band top is the perfect cell's highest level, moved by r²SCAN's step from its k-point to the true top, and the gap of 1.3 eV is HSE06's by our DFT code. These values leave out spin–orbit coupling, which narrows the ground state's gap by 0.20 eV.", "As the Fermi level rises through the gap, the defect's charge goes from 0 to −1. (0/−1) is shallow: no deeper state of its hole was found, and a hydrogen-like model with a calculated band mass of 0.48 free-electron masses binds it by roughly 0.051 eV. No positive state was found to be stable in the gap.", "Counting from the valence-band top, the study from r²SCAN+rVV10's energies, in the same gap, has (0/−1) shallow, about 0.051 eV from the valence-band top by a hydrogen-like model.", "At a charge of −1, it has 3 S at 2.56 to 2.59 Å and 1 Sb at 2.79 Å, where Cd had 3 S at 2.65 Å and 1 Sb at 2.76 Å, and lies 0.3 Å off the site.", "In HSE06 some of the charge is in a band at a charge of 0, so that state is left out.", "These further numbers aren't settled. A state at a charge of 0 isn't counted, since some of the charge is in a band. If it is counted, then by HSE06's own states, at 0 and −1, (0/−1) lies 0.00 eV inside the valence band. The energy of so spread a hole depends on the cell. At its one k-point, the perfect crystal's highest filled level lies 0.22 eV below the valence-band top, and the hole gains up to 0.07 eV by exchange with itself."], "on_the_method": {"known_error": "Only two deep acceptors' levels were checked, which were 0.06 and 0.13 eV deeper than measured."}}, "run_times": {"this_property": ["Our DFT code, r²SCAN single point, 2 runs (10 atoms): 10 s (49 k-points) and 15 s (169 k-points) on 4 vCPUs (AMD EPYC).", "Our DFT code, r²SCAN single point with band energies, 2 runs (10 atoms, 49 k-points): 8 s (bands at 3 k-points) and 13 s (bands at 28 k-points) on 4 vCPUs (AMD EPYC).", "Our DFT code, HSE06 single point (10 atoms, 64 k-points): 55 s on 16 vCPUs (Intel Xeon).", "Our DFT code, r²SCAN single point with band energies (10 atoms, 100 k-points, bands at 4 k-points): 16 s on 4 vCPUs (Intel Xeon Platinum 8124M).", "Our DFT code, r²SCAN DFPT Γ-point phonons, permittivity and Born charges with their ground state (10 atoms, 100 k-points, 200-point k-mesh for the density and further k-points of its own for the field's response): 5.7 min on 4 vCPUs (Intel Xeon 6975P-C).", "pydefect, finite-size charge corrections, 9 runs: 2 to 5 s each on 4 vCPUs (Intel Xeon), summing to 33 s.", "Its runs, timed or not, include those on the perfect crystal, and the semilocal search for the defect's structures."]}}